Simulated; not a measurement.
{"formula": "AcCoIrO6", "space_group": "P312", "property": "relaxed structure and formation energy", "method": {"name": "r²SCAN+U (U = 2.3 eV on Co)", "program": "our DFT code", "known_error": "On oxides and halides with a U in our tests, it missed measured formation enthalpies by 0.03 eV per atom and volumes by 1% on average."}, "notes": ["A learned potential took the relaxation's first steps, and DFT finished it. No distortion of lower symmetry was looked for, except any that an order of spins or orbitals brings, so the crystal may be unstable against one.", "The values with spin–orbit coupling rest on a further run, with no atom moved and the spins started along c. All the others leave it out. In our tests on six compounds, our DFT code and VASP differed by 0.01 eV per atom on average in the coupling's effect on the formation energy.", "The hull is built from a list of measured and predicted phases of these elements, in the same method. Most of those were relaxed by a learned potential and then loosely by DFT, which in a few left the potential's cell as it was.", "The energies of the metals with a U, and of O₂, F₂ and Cl₂, each have a shift that is fitted to measured formation enthalpies.", "The formation energy is relative to Co's fitted energy, fcc Ac, fcc Ir and O₂'s fitted energy.", "Our list of phases has no other structure of this formula, so none was compared.", "Actinium has no stable isotope, so this crystal is radioactive.", "Its gap is called direct or indirect in the zone of the magnetic cell, which is twice as large as the crystal's primitive cell and folds its bands.", "The magnetic orders were compared without spin–orbit coupling, which is strong on Ir, and can change which is lowest.", "r²SCAN+U can choose the wrong magnetic order, or give one to a crystal that really has none."], "caution": "Some of these results are doubtful; see the notes after them.", "structure": {"cell": {"a": 5.078, "c": 5.385}, "sites": [["Co", "1a", 0, 0, 0], ["Ac", "1d", "1/3", "2/3", 0.5], ["Ir", "1e", "2/3", "1/3", 0], ["O", "6l", 0.3295, 0.0401, 0.8027]], "relaxed_in": "r²SCAN+U (U = 2.3 eV on Co)", "before_relaxation": {"source": "a calculated one from the Alexandria database", "space_group": "P312", "cell": {"a": 5.142, "c": 5.354}, "sites": [["Co", "1a", 0, 0, 0], ["Ac", "1d", "1/3", "2/3", 0.5], ["Ir", "1e", "2/3", "1/3", 0], ["O", "6l", 0.3275, 0.0398, 0.8]]}}, "values": {"formation_energy_eV_per_atom": -1.811, "energy_above_hull_meV_per_atom": 1, "band_gap_eV": 0.46, "gap_is_direct": false, "least_direct_gap_eV": 0.79, "density_g_per_cm3": 7.93, "volume_Å3_per_atom": 13.36, "magnetic_order": "antiferromagnetic", "kind_of_order_is_decided_in_this_method": true, "net_moment_μB_per_formula_unit": 0.0, "formation_energy_with_spin_orbit_eV_per_atom": -1.822, "band_gap_with_spin_orbit_eV": 0.42, "dimensions_of_bonding": 3, "is_polar": false, "nearest_neighbours_Å": {"Co–O": 1.9, "Ir–O": 1.93, "Ac–O": 2.51}, "neighbours": {"Co": "6 O at 1.90 Å [CoO₆ octahedron, angles 81 to 96°]", "Ac": "6 O at 2.51 Å [AcO₆ octahedron, angles 82 to 98°]", "Ir": "6 O at 1.93 Å [IrO₆ octahedron, angles 80 to 96°]", "O": "1 Co at 1.90 Å, 1 Ir at 1.93 Å (Co–O–Ir 100°) and 1 Ac at 2.51 Å"}, "shortest_distances_of_other_pairs_Å": {"Co–Ir": 2.93, "Co–Ac": 3.98, "Ac–Ir": 3.98}, "lowest_mixture_of_other_formulas": [{"formula": "Ac2IrO6", "space_group": "P2_1/c", "share_of_atoms": 0.5, "formation_energy_eV_per_atom": -2.58, "structure_is_from": "Alexandria"}, {"formula": "CoIrO4", "space_group": "I4_1md", "share_of_atoms": 0.333, "formation_energy_eV_per_atom": -1.057, "structure_is_from": "Alexandria"}, {"formula": "Co3O4", "space_group": "Fd-3m", "share_of_atoms": 0.13, "formation_energy_eV_per_atom": -1.309, "structure_is_from": "the Materials Project"}, {"formula": "O2", "share_of_atoms": 0.037}], "energy_above_that_mixture_meV_per_atom": 1}, "notes_on_the_results": {"notes": ["Through its 6 O, Co shares edges with 3 Ir, and corners with 6 Ac. Through its 6 O, Ac shares corners with 6 Co and 6 Ir. Through its 6 O, Ir shares edges with 3 Co, and corners with 6 Ac.", "Occupations of the d shells' natural orbitals, out of 1 for each spin, with U = 2.3 eV on Co: Co, majority 1.00 × 2, 0.99, 0.33 × 2 and minority 0.98, 0.96 × 2, 0.34 × 2.", "The crystal has moments on Ir, which has no U, and in our tests on such compounds the gap in r²SCAN+U was typically a third of HSE06's."]}, "run_times": {"relaxation_and_ground_state": ["The learned potential PET-OMat, first guess at the structure, which DFT may not use (9 atoms): 11 s on 4 vCPUs (AMD EPYC).", "Our DFT code, r²SCAN+U single point, 17 runs: from 23 s (9 atoms, 6×6×6 k-mesh, light settings) to 4.6 min (9 atoms, 81 k-points, spin-polarised) on 4 vCPUs (Intel Xeon), summing to 25 min.", "Our DFT code, r²SCAN+U single point, 11 runs (spin-polarised): from 30 s (9 atoms, 900 k-points) to 20 min (36 atoms, 48 k-points, light settings) on 16 vCPUs, summing to 49 min.", "Our DFT code, r²SCAN+U single point (36 atoms, 90 k-points, spin-polarised): 16 min on 32 vCPUs (Intel Xeon).", "Our DFT code, r²SCAN+U relaxation, 8 runs (spin-polarised): from 89 s (9 atoms, 10×10×10 k-mesh, 5 steps) to 43 min (9 atoms, 10×10×10 k-mesh, 10 steps) on 16 vCPUs, summing to 81 min.", "Our DFT code, r²SCAN+U relaxation (36 atoms, 90 k-points, spin-polarised, 9 steps): 34 min on 32 vCPUs (AMD EPYC).", "Our DFT code, r²SCAN+U search for the lowest filling of the orbitals (9 atoms, 3×3×3 k-mesh, spin-polarised, light settings): 6.7 min on 4 vCPUs (Intel Xeon).", "Our DFT code, r²SCAN+U relaxation, with its SCF unconverged, 2 runs (spin-polarised): 2.1 min (9 atoms, 7×7×7 k-mesh, 1 step) and 21 min (36 atoms, 90 k-points) on 16 vCPUs (Intel Xeon).", "Our DFT code, r²SCAN+U single point, with its SCF unconverged (36 atoms, 90 k-points, spin-polarised): 7.9 min on 16 vCPUs (AMD EPYC).", "Our DFT code, r²SCAN+U single point with band energies, 3 runs (18 atoms, 256 k-points, spin-polarised): from 28 s (bands at 52 k-points) to 47 s (bands at 87 k-points) on 16 vCPUs (AMD EPYC), summing to 1.8 min.", "Our DFT code, r²SCAN+U single point with band energies (18 atoms, 75 k-points, bands at 11 k-points, spin-polarised): 89 s on 4 vCPUs (Intel Xeon).", "Our DFT code, r²SCAN+U+SOC single point with band energies (18 atoms, 75 k-points, bands at 11 k-points): 4.0 min on 16 vCPUs (Intel Xeon).", "Together these used 74 vCPU-hours."]}}